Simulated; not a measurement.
{"formula": "Yb2Ni12P7", "space_group": "P-6", "property": "relaxed structure and ground state", "method": {"name": "PBE0", "program": "dft", "in_general": "The crystal is relaxed with density functional theory in a plane-wave PAW code, using PBE0, a hybrid functional with a quarter of exact exchange, with spin. DFT starts from a learned potential's guess (PET-MAD or PET-OMat) where that lies near the starting structure, and from the starting structure too where the guess goes far. A few collinear magnetic orders are tried wherever a moment survives, and the relaxation keeps the starting symmetry unless such an order lowers it. All this is at 0 K, for perfectly ordered crystals, without zero-point energy, spin–orbit coupling, a Hubbard U or long-range dispersion forces. Here r²SCAN relaxes each crystal first and searches its magnetic orders. PBE0 then relaxes it again on a coarser k-mesh, and its energy is corrected to the usual mesh by the change that r²SCAN shows between the two. In HSE06, where we tested it, that leaves an error of about 2 meV per atom in an insulator, and up to 20 in a metal. Where both functionals give a crystal no moments and a gap of over 0.15 eV, and r²SCAN shows that the coarser mesh displaces its structure, that is corrected in the same way.", "caveats": ["Elemental Ni's magnetic order and energy are in doubt, since its d orbitals have several states. In our tests in HSE06, a ferromagnet of lower symmetry lay 0.05 eV per atom below the cubic one that was compared."]}, "notes": ["Yb's 4f electrons are in the valence. Functionals often place such levels poorly, and we haven't tested PBE0 on them.", "PBE0 began from r²SCAN's result, and ran on a coarser k-mesh. Its energy is corrected to the usual mesh by the change that r²SCAN shows between the two, which in a metal leaves it uncertain by 5 to 20 meV per atom.", "Elemental Ni's magnetic order and energy are in doubt, since its d orbitals have several states. In our tests in HSE06, a ferromagnet of lower symmetry lay 0.05 eV per atom below the cubic one that was compared."], "structure": {"cell": {"a": 8.99, "c": 3.614}, "sites": [["Yb", "1a", 0, 0, 0], ["Yb", "1d", "1/3", "2/3", 0.5], ["Ni", "3j", 0.0982, 0.3923, 0], ["Ni", "3j", 0.3941, 0.2123, 0], ["Ni", "3k", 0.0474, 0.7635, 0.5], ["Ni", "3k", 0.5463, 0.1184, 0.5], ["P", "1e", "2/3", "1/3", 0], ["P", "3j", 0.0745, 0.6291, 0], ["P", "3k", 0.2625, 0.0384, 0.5]], "relaxed_in": "PBE0", "starting_structure": "a calculated one from the Materials Project", "before_relaxation": {"space_group": "P-6", "cell": {"a": 9.016, "c": 3.658}, "sites": [["Yb", "1a", 0, 0, 0], ["Yb", "1d", "1/3", "2/3", 0.5], ["Ni", "3j", 0.1019, 0.394, 0], ["Ni", "3j", 0.3903, 0.2104, 0], ["Ni", "3k", 0.0469, 0.764, 0.5], ["Ni", "3k", 0.5464, 0.1195, 0.5], ["P", "1e", "2/3", "1/3", 0], ["P", "3j", 0.0746, 0.6274, 0], ["P", "3k", 0.2617, 0.0375, 0.5]]}}, "values": {"volume_Å3_per_atom": 12.04, "density_g_per_cm3": 8.32, "formation_energy_eV_per_atom": -0.713, "band_gap_eV": 0.0, "magnetic_order": "none"}, "notes_on_the_results": {"notes": ["Relaxed Yb₂Ni₁₂P₇: space group P-6, 21 atoms in the primitive cell, 12.04 Å³ per atom, 8.32 g/cm³", "Neighbours: Yb1 has 6 P at 2.85 Å, 12 Ni (6 at 2.98, 3 at 3.07 and 3 at 3.18 Å) and 2 Yb at 3.61 Å [YbP₆ trigonal prism; 3 more P at 3.71 Å]. Yb2 has 6 P at 2.83 Å, 9 Ni (6 at 2.93 and 3 at 3.10 Å) and 2 Yb at 3.61 Å [YbP₆ trigonal prism; 3 more P at 3.70 Å]. Ni1 and Ni3 have 4 P at 2.24 to 2.33 Å, 5 Ni at 2.47 to 2.79 Å and 3 Yb at 2.93 to 3.18 Å [NiP₄ tetrahedron, angles 105 to 114°]. Ni2 has 4 P (1 at 2.13, 1 at 2.21 and 2 at 2.29 Å), 7 Ni at 2.47 to 2.66 Å and 1 Yb at 3.07 Å [NiP₄ tetrahedron, angles 98 to 115°]. Ni4 has 5 P (1 at 2.28, 2 at 2.47 and 2 at 2.53 Å) and 9 Ni at 2.61 to 2.91 Å. P1 has 9 Ni (3 at 2.13 and 6 at 2.47 Å) [PNi₉ tricapped trigonal prism]. P2 has 7 Ni (5 at 2.21 to 2.25 and 2 at 2.53 Å) and 2 Yb at 2.83 Å. P3 has 7 Ni at 2.25 to 2.33 Å and 2 Yb at 2.85 Å.", "Formation energy: −0.713 eV per atom, from fcc Yb (space group Fm-3m), fcc Ni (space group Fm-3m, antiferromagnetic in the lowest state that our search found in PBE0, unlike the real metal) and black P (space group Cmce; measured enthalpies usually start from red P or else from white P, which lies higher).", "Magnetism: no moments. No lower state with moments came from a search in r²SCAN, or from a start with high spins in PBE0.", "r²SCAN had relaxed the crystal to 12.08 Å³ per atom.", "Band gap (PBE0): none, so it is a metal."]}, "run_times": {"this_calculation": ["r²SCAN single point, 3 runs (21 atoms): from 91 s (63 k-points) to 8.0 min (63 k-points, spin-polarised) on 4 vCPUs (Intel Xeon), summing to 11 min.", "r²SCAN single point, 11 runs: from 62 s to 6.4 min (both of those: 21 atoms, 160 k-points, spin-polarised, light settings) on 16 vCPUs, summing to 38 min.", "r²SCAN single point (21 atoms, 160 k-points, spin-polarised, light settings): 7.2 min on 32 vCPUs (AMD EPYC).", "r²SCAN relaxation (21 atoms, 250 k-points, 7 steps): 2.8 min on 16 vCPUs (AMD EPYC).", "PBE0 single point (21 atoms, 63 k-points): 13 min on 16 vCPUs (Intel Xeon).", "PBE0 single point, 2 runs (21 atoms, 63 k-points, spin-polarised): 5.1 to 8.4 min each on 32 vCPUs (AMD EPYC).", "PBE0 relaxation (21 atoms, 63 k-points, 5 steps): 21 min on 16 vCPUs (Intel Xeon).", "Together these used 32 vCPU-hours."]}}